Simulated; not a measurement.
{"formula": "CoCr2GeO6", "space_group": "R3", "property": "band gap", "method": {"name": "HSE06, without phonons or spin–orbit coupling", "program": "dft", "known_error": "In our tests on 44 magnetic insulators of 3d metals, HSE06 missed the measured gap, mostly an edge of absorption, by 0.7 eV on average, and was usually too wide."}, "notes": ["Excitations within a partly filled d shell can absorb light far below this gap.", "Coordinates of k are in the reciprocal axes of the conventional cell.", "The remaining notes are on the crystal's structure and ground state.", "r²SCAN+U can choose the wrong magnetic order, or give one to a crystal that really has none."], "values": {"band_gap_eV": 4.0, "gap_type": "direct", "valence_top_at": "zone-boundary point k = (0, 0.5, 1)", "conduction_bottom_at": "zone-boundary point k = (0, 0.5, 1)", "least_direct_gap_eV": 4.0, "sizes_of_the_largest_moments_within_atomic_spheres_μB": {"Co": 2.56, "Cr": 2.5}}, "structure": {"cell": {"a": 5.001, "c": 13.558}, "sites": [["Co", "3a", 0, 0, 0], ["Cr", "3a", 0, 0, 0.2075], ["Cr", "3a", 0, 0, 0.7106], ["Ge", "3a", 0, 0, 0.5111], ["O", "9b", 0.0087, 0.354, 0.7823], ["O", "9b", 0.0503, 0.682, 0.2751]], "relaxed_in": "r²SCAN+U (U = 2.3 eV on Co and 1 eV on Cr)", "starting_structure": "a calculated one from the Alexandria database"}, "ground_state": {"method": "r²SCAN+U", "program": "dft", "energy_above_hull_meV_per_atom": 51, "band_gap_eV": 2.78, "magnetic_order": "ferrimagnetic"}, "notes_on_the_results": {"notes": ["Both edges belong to the majority spin."]}, "run_times": {"this_property": ["HSE06 single point with band energies (10 atoms, 4×4×4 k-mesh, bands at 4 k-points, spin-polarised): 34 s on 16 vCPUs (AMD EPYC)."]}}